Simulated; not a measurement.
{"step": "AlI3* → AlI2* + I*", "covered_by": "Al*, 24 in the cell, or 17.5 a nm²", "face": "γ-TiAl(110)", "about": "Part of a network of reactions for the thermal atomic layer deposition of TiAl on itself. The slab was cut from the crystal at rev-vdW-DF2's lattice (a = 2.808, c = 4.064 Å), and is 8.4 Å thick, with its lowest 57% of atoms held and Al outermost. Its indices are those of the usual four-atom cell, whose a is √2 times that one. In rev-vdW-DF2 it had the lowest surface energy, by only 1 to 3%, of 8 endings of 5 low-index faces that aren't polar, each in its smallest cell, at chemical potentials midway between those of the film's equilibria with its two neighbouring solids. In rev-vdW-DF2's tests of this slab with Cl, CO and an adatom, a finer k-mesh than the energies' moved an energy of adsorption by up to 0.02 eV (1.3%), a wider cell (where the site was the same) by 0.02 eV (1.4%), and more held layers by 0.09 eV (6.0%), where the percentages are of those energies' mean size. The film is taken to be this form of the crystal, though it may grow in another, or be amorphous. The clean slab has no moment in rev-vdW-DF2, but r²SCAN+rVV10 has a magnetic state that is 5 meV an atom lower, which isn't used.", "method": "Plane-wave PAW DFT in our DFT code. rev-vdW-DF2 made the structures and vibrations, from starts that learned potentials proposed, and r²SCAN+rVV10, optB88-vdW and RPBE are single points on those structures. optB88-vdW is close kin to rev-vdW-DF2, so their agreement shows little. RPBE has no dispersion, so it binds large fragments too weakly, to the slab and to each other. A star marks what is adsorbed. Energies are electronic, with no zero-point energy unless they say so. PET-MAD ran with D3 dispersion. The slab is Al48Ti36, with its lowest 48 atoms held, in a cell of 1.37 nm² by 30 Å, with a dipole correction. Its k-mesh is 2×2 shifted for structures and 3×3 for energies, which are extrapolated from a Gaussian smearing of 0.2 eV. Each energy had a search for lower electronic states. rev-vdW-DF2's also tested for a magnet, and the other methods have spin only where it found one. In a bond or a structure the slab's atoms are marked (s) and the layer's (l), and z is from the slab's highest atom under the layer alone. Atoms count as bonded within 1.22 times the sum of their covalent radii plus 0.1 Å, and hollows of different stacking aren't told apart. Wavenumbers are with the slab held still, so by the reduced mass the stretch of a bond to one of its atoms is too low, by up to about half where that atom is much the lighter. The layer is held still too, so the stretch of a heavy atom's bond to one of its light atoms can be several times too low. The layer serves as the surface. Its atoms stay near their places in the lowest arrangement found in which all touch the slab, and none of the slab's moves by over about 1.8 Å. Each energy is taken against that layer alone. Whatever the equation names is added to the whole layer. Whether such a layer would form, or last at a process's temperature, isn't tested here. Each reactant and product is at its lowest found, in a cell of its own with the whole layer.", "the_layer_alone_in_rev-vdW-DF2": {"copies_by_their_bonds": {"Al to 4 Al and 1 Ti": 12, "Al to 1 Al": 12}, "contacts_of_bonding_length_between_copies": {"Al–Al": 72}}, "search": "The learned potential PET-MAD began 18 scans and 40 guesses with the bonds half made, and refined the lowest. DFT tried 4 of its lowest paths, and a lower one may exist. Moves between sites are taken to be faster than the step.", "known_errors": ["Against 15 barriers of small molecules on Ru, Rh, Ir and NiAl, derived from measurements (three are those of functionals that match molecular beams, one of them RPBE), the mean absolute error was 0.41 eV (46% of the mean size) in rev-vdW-DF2, 0.50 (55%) in r²SCAN+rVV10, 0.35 (39%) in optB88-vdW and 0.16 (18%) in RPBE. On average rev-vdW-DF2 put the 7 from the gas 0.56 eV (77%) too low, the 5 splittings on the surface 0.29 eV (31%) too low and the 3 recombinations 0.28 eV (22%) too high. In rev-vdW-DF2, 29 differences between them of over 0.2 eV (0.87 on average) were 58% off, and 86% had the right sign. So rev-vdW-DF2 missed our pass mark (0.2 eV and 25%, with differences under 50% off and 85% right in sign). RPBE met it. Trends between faces are barely tested. No measured case had a halogen, a precursor or a large ligand, or was on Mo or a silicide.", "In all 26 whole reactions that were checked against tabulated enthalpies (of metal halides, carbonyls and RuO₄), all four methods put the way from the gaseous precursor to the film too far uphill, by a mean 1.6 to 1.9 eV a molecule (47% to 57% of the mean size). Their spread doesn't show this error, and how it's shared among the steps is unknown.", "That check is of clean faces. Among spectators only two values were checked, water's binding among O on Ru and CO's barrier to burning among O on Rh (with 0.44 of a layer, against the measured 0.5), and the mean absolute error was 0.18 eV (20% of the mean size) in rev-vdW-DF2, 0.33 (37%) in r²SCAN+rVV10, 0.18 (21%) in optB88-vdW and 0.27 (30%) in RPBE. These are too few for a pass.", "A lower arrangement may exist. A fragment that is no step's reactant has seldom had such a start.", "Of 161 random states and tops on covered faces, a search twice as long from another seed found one lower by over 0.1 eV for 29 (18%), by 1.12 eV at most, and only a higher one for 25. It found one for 1 of the 2 that had none.", "In 14 random cases with no spin in the narrower cells, VASP's r²SCAN+rVV10 gave the saddles' heights over their two ends within 0.008 eV of this program's on average (1.0% of their mean size), and 0.04 eV at worst."], "outcome": "The top is a saddle that was converged on DFT's forces, with a negative curvature along its mode. DFT relaxations from its two sides gave the structures before and after it. Those could stop at 0.05 eV/Å, so either may be a shelf and no true minimum.", "top_above_the_reactants_eV": {"covered": {"rev-vdW-DF2": 0.18, "r²SCAN+rVV10": 0.24, "optB88-vdW": 0.22, "RPBE": 0.22, "range": "0.06 eV, 28% of their mean size (0.06 eV without RPBE)"}}, "top_above_the_free_molecule_eV": {"covered": {"rev-vdW-DF2": -1.62, "r²SCAN+rVV10": -1.6, "optB88-vdW": -1.67, "RPBE": -0.63, "range": "1.04 eV, 75% of their mean size (0.07 eV without RPBE)", "signs": "agree"}, "clean": {"rev-vdW-DF2": -2.3, "r²SCAN+rVV10": -2.41, "optB88-vdW": -2.27, "RPBE": -1.31}}, "rise_of_the_top_from_the_clean_face_eV": {"rev-vdW-DF2": 0.68, "r²SCAN+rVV10": 0.81, "optB88-vdW": 0.6, "RPBE": 0.68, "range": "0.21 eV, 30% of their mean size (0.21 eV without RPBE)", "signs": "agree"}, "rates": {"about": "By transition-state theory, at kT/h over the highest in free energy of the top and the two sides, with no tunnelling, diffusion or count of equivalent paths. Where two fragments meet, a constant is per site, and is to be multiplied by both coverages. The adsorbate's atoms vibrate harmonically on a rigid slab, with imaginary modes and those under 50 cm⁻¹ raised to that, which understates the entropy of what is loosely bound. They leave out the layer's own vibrations and the entropy of its arrangements. The products apart have no energy here, so no rise to them is counted.", "°C": [200, 300, 400], "forward": {"rev-vdW-DF2_zero_point_change_to_the_top_eV": -0.01, "rev-vdW-DF2_prefactor_over_the_top_at_300_°C_per_s": "2.6e+12", "log10_rate_constant_per_s": {"rev-vdW-DF2": [10.6, 10.9, 11.2], "r²SCAN+rVV10": [10.0, 10.4, 10.8], "optB88-vdW": [10.2, 10.6, 10.9], "RPBE": [10.1, 10.5, 10.8], "range": [0.6, 0.5, 0.4], "range_without_RPBE": [0.6, 0.5, 0.4]}}, "from_the_gas": {"about": "Of an ideal gas that is trapped at every collision, and then either leaves or takes this step, on 15 sites a nm².", "collisions_per_site_and_s_at_10_Pa": [4000.0, 3600.0, 3400.0], "log10_chance_per_collision": {"rev-vdW-DF2": [0.0, 0.0, 0.0], "r²SCAN+rVV10": [0.0, 0.0, 0.0], "optB88-vdW": [0.0, 0.0, 0.0], "RPBE": [0.0, -0.1, -0.4], "range": [0.0, 0.1, 0.4], "range_without_RPBE": [0.0, 0.0, 0.0]}}}, "in_rev-vdW-DF2": {"apart": {"AlI3*": "Al to 1 Al; I to 1 Al (×2)", "I*": "I to 2 Al"}, "along_the_path": {"before": {"eV_against_the_top_on_the_structures_mesh": -0.06, "parting_Al1–I2_Å": 2.72, "bonded": "Al to 1 Al; I to 1 Al (×2)"}, "top": {"eV_against_the_top_on_the_structures_mesh": 0.0, "parting_Al1–I2_Å": 2.86, "bonded": "Al to 1 Al; I to 1 Al (×2)"}, "after": {"eV_against_the_top_on_the_structures_mesh": -0.23, "parting_Al1–I2_Å": 4.78, "bonded": "Al to 2 Al; I to 2 Al; I to 1 Al"}}, "at_the_top": {"bonds_to_the_slab_Å": {"Al1–Al(l)": [2.61], "I2–Al(l)": [2.73], "I4–Al(l)": [2.74]}, "own_bonds_Å": {"Al1–I2": 2.86, "Al1–I3": 2.54, "Al1–I4": 2.8}, "bader_charge_e": -1.07, "bader_charges_e": {"Al1": 1.03, "I2": -0.69, "I3": -0.71, "I4": -0.7}, "work_function_eV": {"the_layer_alone": 4.44, "with_it": 4.81}, "wavenumbers_cm-1": "25i 17 22 34 34 57 69 82 90 139 229 334", "structure_Å": "Al1 0.00 0.00 4.99; I2 2.03 -1.93 5.55; I3 -0.17 1.56 6.98; I4 -1.99 -1.89 5.54; Al(l) 1.31 0.75 2.85; Al(l) 1.54 -2.36 2.90; Al(l) -2.53 -2.30 2.89"}}, "notes": ["The clean face's top is no saddle."], "run_times": ["a search for a fragment's layers with the learned potential PET-MAD (114 atoms): 3,559 s on 16 vCPUs (AMD EPYC).", "anneals by molecular dynamics, and relaxations with a learned potential, and not DFT (108 atoms): 106 s on one shared H100.", "relaxations with a learned potential, and not DFT (108 atoms): 1 s on one shared H100.", "rev-vdW-DF2 relaxation of a slab in our DFT code, 2 runs (108 atoms): 40 to 74 s each on 16 vCPUs (AMD EPYC, Intel Xeon).", "rev-vdW-DF2 single point on a slab in our DFT code, with a search for lower electronic states, 4 runs (108 to 112 atoms): 25 to 620 s each on 16 vCPUs (AMD EPYC, Intel Xeon).", "a search for a fragment's poses with the learned potential PET-MAD (112 atoms): 680 s on 16 vCPUs (AMD EPYC).", "a search for a step's saddles with the learned potential PET-MAD (112 atoms): 1,511 s on 16 vCPUs (Intel Xeon).", "rev-vdW-DF2 search for a saddle and its ends in our DFT code, with the learned potential PET-MAD choosing the steps (112 atoms): 1,510 s on 16 vCPUs (Intel Xeon).", "r²SCAN+rVV10 single point on a slab in our DFT code, with a search for lower electronic states, 2 runs (108 to 112 atoms): 521 to 680 s each on 16 vCPUs (Intel Xeon).", "optB88-vdW single point on a slab in our DFT code, with a search for lower electronic states, 2 runs (108 to 112 atoms): 95 to 182 s each on 16 vCPUs (Intel Xeon).", "RPBE single point on a slab in our DFT code, with a search for lower electronic states, 2 runs (108 to 112 atoms): 35 to 52 s each on 16 vCPUs (AMD EPYC).", "rev-vdW-DF2 force constants of an adsorbate by finite differences in our DFT code (112 atoms): 500 s on 16 vCPUs (Intel Xeon)."]}